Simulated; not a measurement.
{"defect": "F in place of O", "place": "2.1 Å from the electrode's outer plane at interface 1", "stack": "monoclinic HfO₂(001) between TaC(001) electrodes", "series": ["F in place of O, in a stack of monoclinic HfO₂(001) between TaC(001) electrodes, by its depth", "Impurities in place of O at interface 1, in a stack of monoclinic HfO₂(001) between TaC(001) electrodes, by the element", "F in place of O at the interface, for monoclinic HfO₂ between electrodes, by the electrode"], "model": "The clean cell has 310 atoms and an area of 132 Å², with sides of 11.5 and 11.6 Å. It repeats the electrode and the oxide with no vacuum, so it's a shorted capacitor with two interfaces, whose outer planes of metal are 19.3 Å apart. The electrode is 5 atomic planes of rock-salt TaC(001). It's strained by +1.8% and +0.5% in the plane, to fit the oxide, which has r²SCAN's lattice. The oxide has its exact formula, with no further oxygen for the electrode. From interface 1 to 2, its planes of 10 cations have 13, 17, 20, 20, 20, 18 and 12 O atoms before, between and after them. The electrode has drawn O outwards, so that the oxide's outer layers are rebuilt and have O vacancies of their own. The learned potential PET-MAD annealed its faces from 2200 K, with springs that kept the electrode whole and the layers from mixing. r²SCAN took the lowest of 2 such stacks, tried 14 local disturbances on it (none of the last round lowered it by over 0.06 eV), and relaxed its atoms and period. It is one model, and a real interface has many structures. ", "method": "Plane-wave PAW DFT, with waves that fade out about a cutoff of 510 eV and end at 561, a shifted 2×2×1 k-mesh and 0.2 eV of Gaussian smearing, extrapolated to none. The meta-GGA r²SCAN relaxed all the atoms. The screened hybrid HSE06, the meta-GGA LAK and the GGA PBEsol are single points on its structures. Each functional's last run had a search for lower electronic states, and a free spin unless a note says otherwise. A hybrid gives the oxide the widest gap of these, and is the least suited to the metal. The learned potential PET-MAD relaxed 14 starts at this site. r²SCAN relaxed 3 of the resulting forms. Before r²SCAN's lowest form was chosen, another learned potential relaxed 64 distortions of the best so far, and r²SCAN relaxed 2 of the new forms that it gave. The lattice is the clean stack's. Every formation energy includes r²SCAN's step to a 4×4×1 mesh, which is +0.02 eV. The oxide's band edges are its bulk's in the same functional, lined up by the potential at its inner atoms. The cell is neutral, so any charge on the defect comes from the electrodes, whose Fermi level sets it. Every value is for this cell's 7.5 × 10¹³ defects per cm², with no correction to a lone defect. Inside the oxide that density favours smaller charges, lowers a positive defect's levels and raises a negative one's. No value has vibrations or temperature.", "known_errors": "Against 10 measured barriers for electrons, in stacks with stoichiometric interfaces, HSE06 was 1.34 eV off on average (42% of their size), mostly too low. That failed our check, as it did no better between like cases than predicting no change. Against 8 measured barriers for electrons, in stacks with oxidised interfaces, HSE06 was 0.80 eV off on average (25% of their size), mostly too low. That failed our check, as it did no better between like cases than predicting no change. A defect's shift of the barrier had the measured sign in 9 of 9 cases in HSE06, as a median over sites, though 7 of those medians were under 0.1 eV. No formation energy or size of a shift was checked. Where this model's barriers differ from a real gate's, a defect inside the oxide can take another charge there, and its energy differs by about its charge times that. In r²SCAN, doubling the cell's area (at one k-point) lowered the formation energies of charged defects inside the oxide by 0.07 to 0.21 eV in HfO₂ (four cases, averaging 3.5% of their mean size) and by 0.4 to 0.5 eV in SiO₂ (three, 23%). It moved two in amorphous Al₂O₃ by −0.1 and +0.7 eV, the second of which had rebuilt the small cell's glass, and two at an interface by up to 0.06 eV. A harder search, from other random starts, agreed within 0.02 eV in 22 of 23 sampled cases, and lowered one O vacancy in a glass by 1.4 eV (23%). Both used only PET-MAD. Further starts from another learned potential lowered 5 of 50 cases by over 0.1 eV, by a median of 0.4 eV (19%) and up to 4.8, and the method says whether this case had those. No search annealed, so a lower form can still be missed, above all in a glass.", "notes": ["It's only metastable here: a relaxation in which the atom left this region gave a lower formation energy, of about 0.21 eV in r²SCAN.", "The barrier's shift is this form's, and not the defect's in general. In r²SCAN another form, in which no atom has left its site, is 0.02 eV higher, and at this cell's density shifts it by −0.04 eV instead of +0.38.", "So the bands' shifts may include about that much of the stack's own rearrangement."], "conventions": "A formation energy exchanges atoms with F₂ molecules and O₂ molecules. Edges and peaks count from the Fermi level, and the near atoms' places from the defect, with z rising through the oxide from interface 1 to 2. The barrier runs from the Fermi level to the oxide's conduction edge. The bands' shift fades towards a far electrode because the two are shorted. The barrier's shift follows that of the bands back to the nearer interface, and a positive one raises the electrode's effective work function. A peak is one in the density of Kohn–Sham states on the oxide's atoms near the defect, between −5 and +2.8 eV, and isn't a charge transition level. An orbital of both spins that lay wholly on those atoms would count as two states.", "the_site_in_the_clean_stack_in_r²SCAN": [{"atom": "O133", "bonds_angstrom": ["Hf 1.93", "Hf 2.08", "Ta 2.18"], "bader_charge": -1.3}], "formation_energy_eV": {"HSE06": 0.34, "LAK": 0.14, "r²SCAN": 0.34, "PBEsol": 0.51}, "shift_of_that_barrier_eV": {"HSE06": 0.42, "LAK": 0.4, "r²SCAN": 0.38, "PBEsol": 0.34}, "agreement_of_the_functionals": {"formation_energy": "the same sign in all, with a spread of 0.37 eV, or 111% of its mean size", "shift_of_the_barrier": "the same sign in all, with a spread of 0.08 eV, or 21% of its mean size"}, "relaxed_structure": {"r²SCAN": {"bonds_angstrom": {"F311": {"Hf149": 2.24, "Ta123": 2.27, "Hf142": 2.31}}, "new_bonds_between_host_atoms_angstrom": {"O136–Hf142": 2.15, "O154–Hf175": 2.11}, "broken_bonds_angstrom": {"Ta124–O154": 3.57, "O134–Hf144": 2.96, "Hf144–O159": 2.86, "Hf175–O195": 3.07}, "largest_move_of_a_host_atom_angstrom": {"within 5 Å": 1.17, "beyond": 0.29}, "near_atoms_angstrom": {"F311": [0.0, 0.0, 0.0], "Hf149": [-2.14, -0.61, 0.25], "Ta123": [0.24, -0.2, -2.25], "Hf142": [2.24, 0.5, 0.27], "O152": [1.77, -1.23, 1.37], "O163": [0.56, 2.53], "C120": [-1.97, -2.04], "C112": [-0.18, 1.97, -2.18], "O158": [-1.5, -2.6, 0.05], "C111": [2.43, 0.21, -1.9], "O154": [-2.57, 1.27, 1.26], "O157": [1.9, 2.49, 0.22], "C105": [0.71, -2.41, -2.09], "Ta124": [-2.41, 1.47, -2.3], "O169": [-2.45, -1.08, 2.5], "Hf173": [1.01, -1.17, 3.34], "Ta110": [-1.52, -2.75, -2.18]}}}, "electrons": {"HSE06": {"those_edges_as_the_layer_of_defects_shifts_them_eV": {"valence": -4.61, "conduction": 1.07}, "peaks_that_it_adds_in_that_gap": "none found", "bader_electrons_gained_by_the_electrode": 0.33, "bader_charges": {"F311": -0.84, "Hf149": 2.59, "Ta123": 2.06, "Hf142": 2.57}, "their_changes_from_the_clean_stack": {"Hf149": -0.02, "Ta123": -0.01, "Hf142": -0.02}, "spin_on_the_near_atoms_muB": 0.0, "shift_of_the_oxide's_bands_eV_by_distance_from_that_interface": {"5 Å": 0.21, "7 Å": 0.26, "10 Å": 0.23, "13 Å": 0.16, "15 Å": 0.09}}, "LAK": {"those_edges_as_the_layer_of_defects_shifts_them_eV": {"valence": -3.98, "conduction": 0.82}, "peaks_that_it_adds_in_that_gap": "none found", "bader_electrons_gained_by_the_electrode": 0.34, "bader_charges": {"F311": -0.83, "Hf149": 2.6, "Ta123": 2.19, "Hf142": 2.57}, "their_changes_from_the_clean_stack": {"Hf149": -0.02, "Ta123": -0.01, "Hf142": -0.03}, "spin_on_the_near_atoms_muB": 0.0, "shift_of_the_oxide's_bands_eV_by_distance_from_that_interface": {"5 Å": 0.21, "7 Å": 0.25, "10 Å": 0.22, "13 Å": 0.15, "15 Å": 0.09}}, "r²SCAN": {"those_edges_as_the_layer_of_defects_shifts_them_eV": {"valence": -3.82, "conduction": 0.76}, "peaks_that_it_adds_in_that_gap": "none found", "bader_electrons_gained_by_the_electrode": 0.32, "bader_charges": {"F311": -0.82, "Hf149": 2.54, "Ta123": 2.04, "Hf142": 2.51}, "their_changes_from_the_clean_stack": {"Hf149": -0.02, "Ta123": -0.01, "Hf142": -0.03}, "spin_on_the_near_atoms_muB": 0.0, "shift_of_the_oxide's_bands_eV_by_distance_from_that_interface": {"5 Å": 0.2, "7 Å": 0.24, "10 Å": 0.21, "13 Å": 0.15, "15 Å": 0.08}}, "PBEsol": {"those_edges_as_the_layer_of_defects_shifts_them_eV": {"valence": -3.36, "conduction": 0.61}, "peaks_that_it_adds_in_that_gap": "none found", "bader_electrons_gained_by_the_electrode": 0.32, "bader_charges": {"F311": -0.8, "Hf149": 2.43, "Ta123": 1.89, "Hf142": 2.4}, "their_changes_from_the_clean_stack": {"Hf149": -0.01, "Ta123": -0.01, "Hf142": -0.02}, "spin_on_the_near_atoms_muB": 0.0, "shift_of_the_oxide's_bands_eV_by_distance_from_that_interface": {"5 Å": 0.17, "7 Å": 0.22, "10 Å": 0.18, "13 Å": 0.13, "15 Å": 0.07}}}, "run_times": ["search of the defect's forms with the learned potential PET-MAD (310 atoms): 249 s on 16 vCPUs (AMD EPYC).", "relaxation with r²SCAN, 7 runs (310 atoms): 148 to 536 s each on 32 vCPUs (AMD EPYC, Intel Xeon).", "single point with r²SCAN, 4 runs (310 atoms): 524 to 2,051 s each on 32 vCPUs (AMD EPYC, Intel Xeon).", "relaxations with a learned potential, and not DFT (310 atoms): 15 s on one shared H100.", "single point with HSE06, 2 runs (310 atoms): 305 to 315 s each on one H200.", "single point with LAK, 2 runs (310 atoms): 1,358 to 1,710 s each on 32 vCPUs (AMD EPYC).", "single point with PBEsol, 2 runs (310 atoms): 994 to 1,252 s each on 32 vCPUs (AMD EPYC)."]}